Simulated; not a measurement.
{"formula": "BaYTe2", "space_group": "R-3m", "property": "orbital make-up of the electronic states", "method": {"name": "r²SCAN+rVV10, with Löwdin's projections of the states", "program": "our DFT code", "known_error": "In our tests on 61 crystals, our DFT code and VASP agreed within 0.05 eV on a centre and 1 point on a share nine times in ten, but another choice of orbitals often changes a share by 10 to 60% of itself, and typically moves a centre by 0.1 eV, or by 0.3 for an early metal's d and 0.7 for a metal's p."}, "notes": ["Our DFT code projects the states on free atoms' orbitals, made orthogonal by Löwdin's method, and our own script averages over energy, so counts and shares are approximate.", "A shell's centre is the mean energy of the middle 80% of its filled states, over all its element's atoms, and its marks are the means around their 10% and 90% points. Its count includes its share of the bonds, so a formally empty shell has one too.", "Energies are from the Fermi level, and states are counted down to −17 eV. A shell may have gaps between its marks, so its centre is a mean and needn't be a level. Weight in a distant band can pull a mark far out, and the centre too.", "Densities of states are of both spins, and are converged to about 5%, except beside narrow peaks and in dips. Those at the Fermi level are averaged over about 0.1 eV, so beside a steep edge they take in its tail.", "The rest of the states lies in shells that aren't named, such as most elements' outer s, or in no orbital, as between the atoms. Most metals' empty p shells aren't projected on, so their neighbours' counts and shares take in part of that weight.", "The empty d shell of Ba is projected on for the shares, and not for the counts.", "The d shells of Ba and Y are wide enough to take in part of the neighbours' states, so their weight in the filled states and at the Fermi level can be too high.", "These states are calculated without spin–orbit coupling, which would split Ba 5p and Te 5p."], "values": {"filled_shells": {"Ba 5p": {"electrons_per_atom": 6.0, "centre_eV": -14.77, "lower_mark_eV": -15.0, "upper_mark_eV": -13.9}, "Y 4d": {"electrons_per_atom": 2.1, "centre_eV": null, "lower_mark_eV": null, "upper_mark_eV": -0.2}, "Te 5s": {"electrons_per_atom": 1.7, "centre_eV": -12.25, "lower_mark_eV": -13.2, "upper_mark_eV": -12.0}, "Te 5p": {"electrons_per_atom": 4.9, "centre_eV": -3.97, "lower_mark_eV": -5.1, "upper_mark_eV": -3.1}}, "states_at_the_fermi_level_per_eV_per_atom": 0.45, "mean_states_per_eV_per_atom_in_ranges_from_the_fermi_level": {"−1.5 to 0 eV": 0.17, "−0.3 to 0 eV": 0.39, "0 to 0.3 eV": 0.49, "0 to 1.5 eV": 0.74}, "shares_at_the_fermi_level_percent": {"Y 4d": 56, "Ba 5d": 29, "Te 5p": 7, "the rest": 7}, "states_at_the_fermi_level_per_eV_per_atom_of_its_element": {"Ba 5d": 0.53, "Y 4d": 1.02, "Te 5s": 0.003, "Te 5p": 0.063}}, "structure": {"cell": {"a": 4.543, "c": 23.321}, "sites": [["Ba", "3a", 0, 0, 0], ["Y", "3b", 0, 0, 0.5], ["Te", "6c", 0, 0, 0.2389]], "relaxed_in": "r²SCAN+rVV10", "starting_structure": "a calculated one from the Alexandria database"}, "ground_state": {"method": "r²SCAN+rVV10", "program": "our DFT code", "energy_above_hull_meV_per_atom": 24, "magnetic_order": "none"}, "notes_on_the_results": {"notes": ["Part of Y 4d lies far down, among the s bands, which pull its lower mark down to −9.3 eV, and can pull its centre too, which comes out at −3.39 eV, so neither is given as a value.", "Within 1.5 eV of the Fermi level the density of states, per eV and atom and averaged over about 0.1 eV, is highest (1.46) at the upper end of that range. Unaveraged, it is under 0.002, as in a gap or a very light band, from about −2.42 to −1.12 eV."]}, "run_times": {"this_property": ["Our DFT code, r²SCAN+rVV10 single point with density of states, 2 runs (4 atoms, 9×9×9 k-mesh, 17×17×17 k-mesh for the density of states): 17 to 21 s each on 16 vCPUs (AMD EPYC).", "Of these, the runs added for the analysis of the shells (methods run: r²SCAN+rVV10) used 5.6 vCPU-minutes.", "Of these, the runs added for the analysis of the Fermi level (methods run: r²SCAN+rVV10) used 4.5 vCPU-minutes.", "A calculation may also rest on runs that weren't added for it."]}}